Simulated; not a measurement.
{"formula": "Cs2FeAlSe4", "space_group": "C2", "property": "magnetic ground state among collinear orders", "method": {"name": "r²SCAN+rVV10", "program": "dft", "known_error": "On insulators without a U in our tests, it told rightly whether a magnet has a net moment or is an antiferromagnet in 124 of 135, missed measured ordered moments by 0.4 μB on average, and gave an order to 9 of 22 that really have none. Its competing phases and elements may have used any of our builds. Put on one zero, their energies agreed within 0.13 meV per atom in nine of ten, but about one magnetic run in fifty ended in another state."}, "notes": ["The moments are spins alone, and a site's is that within a sphere whose radius is about 0.4 of its atom's shortest bond.", "A label such as Se1 counts that element's sites, in the structure's order.", "Without a U, the gap in r²SCAN+rVV10 of a compound with moments on an open d shell can be several times too narrow."], "caution": "Some of these results are doubtful; see the notes after them.", "values": {"magnetic_order": "antiferromagnetic", "kind_of_order_is_decided_in_this_method": true, "net_moment_μB_per_formula_unit": 0.0, "site_moments_μB": {"Fe": [3.62, -3.62], "Se1": [0.12, -0.12], "Se2": [0.12, -0.12]}, "list_of_orders": [{"order": "the ground state's order (spins opposed in all of the Fe–Fe pairs at 5.97 Å and all at 7.36 Å)", "energy_meV_per_magnetic_atom": -30}, {"order": "spins opposed in all of the Fe–Fe pairs at 5.97 Å and half at 7.36 Å", "energy_meV_per_magnetic_atom": -27}, {"order": "spins opposed in all of the Fe–Fe pairs at 5.97 Å and none at 7.36 Å", "energy_meV_per_magnetic_atom": -23}, {"order": "spins opposed in none of the Fe–Fe pairs at 5.97 Å and half at 7.36 Å", "energy_meV_per_magnetic_atom": -10.5}, {"order": "parallel spins", "energy_meV_per_magnetic_atom": 0}]}, "structure": {"cell": {"a": 7.626, "b": 12.582, "c": 5.972, "beta": 112.9}, "sites": [["Cs", "2a", 0, 0, 0], ["Cs", "2b", 0, 0.2869, 0.5], ["Fe", "2a", 0, 0.6414, 0], ["Al", "2b", 0, 0.6463, 0.5], ["Se", "4c", 0.1887, 0.5386, 0.3494], ["Se", "4c", 0.1888, 0.7493, 0.8461]], "relaxed_in": "r²SCAN+rVV10", "starting_structure": "a calculated one from the Open Quantum Materials Database"}, "ground_state": {"method": "r²SCAN+rVV10", "program": "dft", "energy_above_hull_meV_per_atom": 41}, "notes_on_the_results": {"notes": ["By their coarse meshes of k-points, the list's energies can be several meV off.", "Spins are opposed in all of the Fe–Fe pairs at 5.97 Å and in all at 7.36 Å.", "This is the lowest state found from seven collinear starts. The list's distances and energies, per Fe, are from rougher runs with fewer k-points, on the structure relaxed from parallel spins. With the full k-points, and relaxed only where that promised a gain, this state lies 30 meV per Fe below parallel spins. Relaxing this order promised next to no gain, so its structure is the one to which the parallel start relaxed. The list leaves out further states, from −9.5 up."]}}